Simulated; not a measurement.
{"series": "AlN with 16 X on cation sites and 8 V on cation sites, in a cell of 48 formula units, stress-free", "what_changes": "the element X", "about": "These values are gathered from the members' own records, and the series may have further members that aren't given here. A pair of members is compared in the methods that have both. The methods disagree on it if two put it in opposite orders, each by more than any stated margin, and it's otherwise too close to tell if one is within that margin. Signs are counted likewise. A percentage is null where the mean size is within the margin. Agreement between methods doesn't show that they're right.", "quantities": [{"quantity": "the rock salt phase's energy over the wurtzite phase's, in meV per formula unit", "methods_and_checks": ["DFT, from structures that the learned potential PET-MAD proposed. Each semilocal functional has its own relaxations, and any other method is a single point on those of r²SCAN+rVV10. Rock salt's cations are always quasi-random. The nearest checks against measurements follow, for r²SCAN+rVV10. The dopant's share past which rock salt is lower than wurtzite, against where it first appears in films: 33% off on 4 values (mark 25%). This missed our marks. It's 49% against 35 to 40% in AlScN, 37% against 58% in ZnMgO, and 19% against 30% in AlCrN."], "members": [{"member": "Mg", "r²SCAN+rVV10": 46.1, "r²SCAN": 88.7, "PBEsol": -10.2, "LDA": -39.9, "HSE06": 75.6}, {"member": "Ca", "note": "Its own record lists a doubt. In r²SCAN, the rock salt phase distorted past our own limit of 0.40 Å rms.", "r²SCAN+rVV10": 103.4, "PBEsol": 61.1, "LDA": 34.9, "HSE06": 137.9}, {"member": "Zn", "r²SCAN+rVV10": 323.1, "r²SCAN": 368.8, "PBEsol": 268.6, "LDA": 259.4, "HSE06": 351.6}], "agreement": {"margin": 2.0, "all methods": {"on_each_member's_sign": {"agree": 2, "disagree": 1}, "on_each_pair's_order": {"agree": 3, "disagree": 0}}, "PBEsol against r²SCAN+rVV10": {"on_each_member's_sign": {"agree": 2, "disagree": 1}, "on_each_pair's_order": {"agree": 3, "disagree": 0}, "mean_difference": -51.0, "mean_absolute_difference_as_percent_of_the_mean_size": 32.4, "mean_absolute_difference_in_changes_between_members_as_percent_of_their_mean_size": 5.1}, "LDA against r²SCAN+rVV10": {"on_each_member's_sign": {"agree": 2, "disagree": 1}, "on_each_pair's_order": {"agree": 3, "disagree": 0}, "mean_difference": -72.7, "mean_absolute_difference_as_percent_of_the_mean_size": 46.2, "mean_absolute_difference_in_changes_between_members_as_percent_of_their_mean_size": 8.1}, "HSE06 against r²SCAN+rVV10": {"on_each_member's_sign": {"agree": 3, "disagree": 0}, "on_each_pair's_order": {"agree": 3, "disagree": 0}, "mean_difference": 30.8, "mean_absolute_difference_as_percent_of_the_mean_size": 19.6, "mean_absolute_difference_in_changes_between_members_as_percent_of_their_mean_size": 2.2}, "r²SCAN against r²SCAN+rVV10": {"on_each_member's_sign": {"agree": 2, "disagree": 0}, "on_each_pair's_order": {"agree": 1, "disagree": 0}, "mean_difference": 44.1, "mean_absolute_difference_as_percent_of_the_mean_size": 23.9, "mean_absolute_difference_in_changes_between_members_as_percent_of_their_mean_size": 1.1}}}, {"quantity": "the wurtzite phase's gap, in eV", "methods_and_checks": ["DFT, from structures that the learned potential PET-MAD proposed. Each semilocal functional has its own relaxations, and any other method is a single point on those of r²SCAN+rVV10. The gap counts a defect's level. The nearest checks against measurements follow. The HSE06 gap, against AlScN, AlBN, AlYN and ZnMgO films: 12% off on 13 values (mark 10%); the changes are 39% off; 7 of 8 go the right way. This missed our marks."], "members": [{"member": "Mg", "r²SCAN+rVV10": 0.68, "r²SCAN": 0.67, "PBEsol": 0.59, "LDA": 0.59, "HSE06": 1.5}, {"member": "Ca", "r²SCAN+rVV10": 0.9, "r²SCAN": 0.92, "PBEsol": 0.75, "LDA": 0.72, "HSE06": 1.62}, {"member": "Zn", "r²SCAN+rVV10": 0.22, "r²SCAN": 0.23, "PBEsol": 0.15, "LDA": 0.12, "HSE06": 0.96}], "agreement": {"margin": 0.03, "all methods": {"on_each_member's_sign": {"agree": 3, "disagree": 0}, "on_each_pair's_order": {"agree": 3, "disagree": 0}}, "r²SCAN against r²SCAN+rVV10": {"on_each_member's_sign": {"agree": 3, "disagree": 0}, "on_each_pair's_order": {"agree": 3, "disagree": 0}, "mean_difference": 0.00667, "mean_absolute_difference_as_percent_of_the_mean_size": 2.2, "mean_absolute_difference_in_changes_between_members_as_percent_of_their_mean_size": 4.4}, "PBEsol against r²SCAN+rVV10": {"on_each_member's_sign": {"agree": 3, "disagree": 0}, "on_each_pair's_order": {"agree": 3, "disagree": 0}, "mean_difference": -0.103, "mean_absolute_difference_as_percent_of_the_mean_size": 17.2, "mean_absolute_difference_in_changes_between_members_as_percent_of_their_mean_size": 11.8}, "LDA against r²SCAN+rVV10": {"on_each_member's_sign": {"agree": 3, "disagree": 0}, "on_each_pair's_order": {"agree": 3, "disagree": 0}, "mean_difference": -0.123, "mean_absolute_difference_as_percent_of_the_mean_size": 20.6, "mean_absolute_difference_in_changes_between_members_as_percent_of_their_mean_size": 13.2}, "HSE06 against r²SCAN+rVV10": {"on_each_member's_sign": {"agree": 3, "disagree": 0}, "on_each_pair's_order": {"agree": 3, "disagree": 0}, "mean_difference": 0.76, "mean_absolute_difference_as_percent_of_the_mean_size": 126.7, "mean_absolute_difference_in_changes_between_members_as_percent_of_their_mean_size": 14.7}}}]}